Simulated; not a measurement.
{"formula": "Sn6Te3Se2S", "space_group": "C2/m", "property": "Mössbauer parameters", "of": {"nucleus": "119Sn"}, "method": {"name": "r²SCAN+rVV10", "program": "dft", "known_error": "These runs use's own PAW data, which differ from the ground state's."}, "notes": ["The parameters are for atoms at rest. Velocities are for the γ ray of 23.87 keV. The splitting has the sign of eQVzz, for the excited level's tabulated quadrupole moment Q of −132 mb (Stone, IAEA, INDC(NDS)-0833, 2021). A site's number counts its element's sites in the structure's order.", "The isomer shift is against CaSnO₃ or SnO₂, from the density at the nucleus by a straight line that is fitted to the measured shifts of 27 sites. How well it ranks similar crystals hasn't been tested.", "Spin–orbit coupling is left out, which can move the gradients at and beside Sn and Te. In our tests it moved some heavy elements' by next to nothing, and Bi's in Bi₂Se₃ by over half.", "The remaining notes are on the crystal's structure and ground state.", "The ground state's two gaps alone don't show whether spin–orbit coupling has inverted the bands."], "caution": "The crystal's structure or ground state is in some doubt; see the notes after the results.", "structure": {"cell": {"a": 7.511, "b": 13.012, "c": 7.471, "beta": 109.6}, "sites": [["Sn", "4i", 0.25, 0, 0.7309], ["Sn", "8j", 0.2399, 0.3365, 0.7296], ["Te", "2a", 0, 0, 0], ["Te", "4g", 0, 0.3307, 0], ["Se", "4h", 0, 0.1659, 0.5], ["S", "2d", 0, 0.5, 0.5]], "relaxed_in": "r²SCAN+rVV10", "starting_structure": "a calculated one from the Alexandria database"}, "values": {"sites": {"Sn1": {"isomer_shift_mm_per_s": 3.61, "quadrupole_splitting_mm_per_s": -0.22, "Vzz_1e21_V_per_m2": 2.69, "asymmetry": 0.14, "Vzz_axis": "along its bonds to S and Te"}, "Sn2": {"isomer_shift_mm_per_s": 3.6, "quadrupole_splitting_mm_per_s": -0.2, "Vzz_1e21_V_per_m2": 2.43, "asymmetry": 0.13, "Vzz_axis": "along its bonds to S and Te"}}, "mean_isomer_shift_mm_per_s": 3.61}, "ground_state": {"method": "r²SCAN+rVV10", "program": "dft", "energy_above_hull_meV_per_atom": 42, "magnetic_order": "none"}, "notes_on_the_results": {"notes": ["By Löwdin's projections in the DFT code, Sn1's valence shell holds 1.88 s and 1.84 p electrons, of which the p orbital along the axis of Vzz holds 0.59 electrons, and the two across it 0.62 each on average; Sn2's valence shell holds 1.88 s and 1.85 p electrons, of which the p orbital along the axis of Vzz holds 0.60 electrons, and the two across it 0.62 each on average. These counts move charge from anions to cations, so they compare only between sites with like neighbours, and to about 0.03 electron. In our tests an imbalance of under 0.2 electron followed the gradient poorly. In a few test crystals an s electron was worth about +3.6 mm/s of shift, and a p electron −0.4.", "The remaining notes are on the crystal's structure and ground state.", "The ground state's bands, in r²SCAN+rVV10, touch or overlap only slightly, and that functional can close a real gap."]}, "run_times": {"this_property": ["r²SCAN+rVV10 single point with electric field gradients (12 atoms, 576 k-points): 67 s on 16 vCPUs (Intel Xeon).", "r²SCAN+rVV10 single point with electric field gradients on a coarser k-mesh as a check (12 atoms, 288 k-points): 2.3 min on 4 vCPUs (Intel Xeon).", "r²SCAN+rVV10 single point (12 atoms, 5×5×5 k-mesh): 15 s on 16 vCPUs (AMD EPYC).", "Together these used 31 vCPU-minutes."]}}